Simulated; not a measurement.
{"material": "amorphous Ta₂O₅", "defect": "Cd in place of Ta", "method": "These results are calculated by density functional theory, in the hybrid HSE06 unless a key names another functional. The film is modelled by 6 periodic cells, with no surface, which were chosen from 8 for a low energy and a wide gap. First the learned potential PET-MAD-S 1.6 quenched them from the melt at about 70 K/ps, with springs to keep hot anions from pairing. r²SCAN then aged each by keeping whichever of over 100 local disturbances lowered it, and r²SCAN+rVV10 relaxed it to zero stress. Plain r²SCAN then relaxed its atoms once more. Each site is a random Ta atom of a cell. The film only relaxes about the defect, and isn't melted or annealed with it, so an impurity that was there during growth may be bonded otherwise. Our plane-wave PAW DFT code relaxed each charge at fixed volume and spin, first in r²SCAN (500 eV) from distorted starts and from the neighbouring charges' structures, and then in HSE06 (450 eV) from the best of those, at Γ. Spin–orbit coupling and zero-point motion are left out. Charged cells have Kumagai and Oba's correction, and vertical levels that of Gake et al., both in our own code, with the film's dielectric constants from perturbation theory in r²SCAN, at Γ in one to three of its cells.", "known_error": "In our tests, mostly on vacancies, H and main-group guests in oxides and nitrides, a site's thermodynamic level in HSE06 moved by 0.05 eV in VASP at the same structures (root mean square), by 0.2 in a cell four times as large, and by 0.2 with 60% more starts, which moved a mean of six sites by 0.1. Most hardly moved, and a few by 1 eV or more. Those starts moved HSE06's vertical levels by 0.4 eV, and formation energies in both HSE06 and r²SCAN by 0.2, apart from two sites in Si₃N₄. Where we compared them, HSE06's gaps of such cells lay from about 1.5 eV under measured ones (SiO₂ and AlN) to about 1 over (Nb₂O₅), so whether a level near an edge is in a real film's gap isn't settled.", "check_against_measurements": "In HSE06, eleven vertical levels in amorphous oxides were 0.9 eV from measured absorption, photoemission and detrapping energies (root mean square), which misses our bar of 0.6, though an absorption also has the attraction that these leave out. The error in a change was 1.2 eV, against 2.1 for predicting none. HSE06's thermodynamic levels in two silicate glasses failed against redox potentials in melts: under 80% of pairs were in order, and changes were worse than predicting none. A melt compensates each charge and these cells don't, and the errors follow the defect's charge, by about 1 eV for each unit.", "definitions": "A level is the Fermi level at which two relaxed charges are equal in energy, whatever barrier lies between them. A vertical level keeps the atoms of its first charge, and has no attraction between electron and hole. Each method's edges are its own highest filled and lowest empty levels of the same cell with nothing added. They can be tail states, and they and the film's own traps can lie on the miscoordinated atoms that a fast quench leaves. U is the level at which a charge gains an electron less that at which it loses one. It is given only at sites where every carrier is on or beside the defect, and the spin on the Cd changes in both steps with no bond between anions made or broken, so its mean needn't be the difference of the mean levels. A carrier counts as spread if under about half of it lies in a sphere of 15 atoms' volume. So small a cell can't hold a shallow, hydrogen-like state. A state with no unpaired electron is spin-restricted. Each method has its own state of each charge, which is the lowest that it found, except that one with a spread carrier has to be 0.7 eV lower to count, and one with a carrier trapped elsewhere 0.5 eV. Charges that weren't tried can be lower, as the film itself can trap further carriers. A bond is any contact within 0.45 Å of the covalent radii's sum that no third atom bridges at over 80°. Formation energies have the Fermi level at the method's own valence edge, and exchange atoms with hcp Cd and bcc Ta. They leave out what the glass itself gained, where undoing the defect shows a gain. If the Cd held all the change, its formal valence would be the charge plus 5. An atom's spin or share is that in its Voronoi cell.", "charges_tried": ["−1", "−2", "−3"], "site": "3 of 6", "place_angstrom": [4.91, 7.6, 0.51], "bonds_of_the_Ta_that_was_there_in_r2scan": "O at 1.87, O at 1.88, O at 1.95, O at 2.03, O at 2.05, O at 2.15 Å", "the_host_cells_atoms_by_number_of_bonds_in_r2scan": {"O": {"2": 53, "3": 22}, "Ta": {"5": 11, "6": 16, "7": 3}}, "structure_before_relaxing_made_from_the_r2scan_host": {"lattice_angstrom": [[11.624, -0.407, 0.183], [-0.397, 11.579, -0.076], [0.184, -0.077, 10.814]], "positions_angstrom": {"O1": [2.91, 5.74, 5.23], "O2": [9.47, 3.87, 9.41], "O3": [9.46, 6.57, 5.04], "O4": [4.05, 11.35, 11.11], "O5": [1.87, 8.79, 4.01], "O6": [4.8, 4.68, 3.79], "O7": [8.58, 9.22, 6.25], "O8": [9.9, 10.97, 2.96], "O9": [0.18, 5.49, 5.6], "O10": [2.19, 9.93, 1.69], "O11": [-0.23, 8.32, 6.18], "O12": [9.39, 3.57, 1.46], "O13": [-0.16, 4.14, 3.32], "O14": [2.23, 11.22, 5.72], "O15": [3.24, 1.93, 1.43], "O16": [4.48, 6.99, 6.96], "O17": [4.44, 8.81, 9.88], "O18": [5.48, 8.97, 5.09], "O19": [1.56, 3.87, 1.14], "O20": [4.92, 6.21, 9.63], "O21": [5.24, 0.93, 8.6], "O22": [9.74, 9.31, 0.92], "O23": [8.48, 1.84, 3.33], "O24": [10.16, 2.31, 7.24], "O25": [7.59, 8.34, 3.46], "O26": [4.18, 1.59, 3.75], "O27": [10.09, -0.37, 7.92], "O28": [4.41, 3.44, 9.27], "O29": [1.49, 6.33, 2.96], "O30": [11.2, 1.51, 1.53], "O31": [-0.09, 6.08, 8.19], "O32": [5.13, 4.33, 6.66], "O33": [-0.27, 8.4, 2.58], "O34": [5.94, 2.55, 2.35], "O35": [7.23, 10.84, 2.43], "O36": [6.73, 3.68, 8.77], "O37": [1.76, 13.21, -1.05], "O38": [2.32, 7.27, 9.05], "O39": [6.88, 7.98, 7.79], "O40": [6.9, 8.16, 10.64], "O41": [7.65, 4.67, 3.51], "O42": [7.25, 4.02, 0.59], "O43": [9.58, 0.05, 10.85], "O44": [4.47, 10.83, 3.06], "O45": [11.07, 4.9, 0.4], "O46": [9.02, 6.4, 2.07], "O47": [0.69, 7.58, 11.17], "O48": [9.08, 4.74, 6.98], "O49": [2.39, 8.75, 6.8], "O50": [6.99, 10.84, 4.9], "O51": [8.37, 1.56, 9.04], "O52": [4.29, 4.05, 0.85], "O53": [3.9, 2.04, 6.41], "O54": [9.53, 7.35, 7.84], "O55": [-0.35, 10.74, 5.89], "O56": [5.95, 5.96, 11.87], "O57": [0.88, 0.93, 7.91], "O58": [3.18, -1.08, 8.9], "O59": [7.08, 11.04, 7.51], "O60": [3.07, 7.34, 1.13], "O61": [5.25, 8.53, 2.11], "O62": [0.72, -0.31, 0.19], "O63": [7.61, 5.75, 9.79], "O64": [0.04, 9.92, 8.49], "O65": [0.96, 2.04, 5.49], "O66": [4.92, 9.73, 7.63], "O67": [6.52, 6.42, 5.03], "O68": [2.02, 0.41, 3.39], "O69": [6.92, -0.78, 10.13], "O70": [1.96, 4.55, 9.61], "O71": [7.03, 2.34, 6.74], "O72": [9.84, 0.5, 5.37], "O73": [8.9, 9.35, 9.11], "O74": [9.72, 6.78, 10.38], "O75": [2.49, 3.43, 3.85], "Ta76": [10.29, 7.63, 1.27], "Ta77": [10.3, 11.22, 1.13], "Ta78": [0.98, 6.12, 9.67], "Ta79": [8.75, 0.09, 3.91], "Ta80": [5.81, 4.73, 10.26], "Ta81": [4.82, 5.68, 5.52], "Ta82": [10.14, 9.24, 7.38], "Ta83": [10.43, 6.03, 6.7], "Ta84": [1.26, 9.54, 5.57], "Ta85": [11.37, 3.35, 1.74], "Ta86": [1.44, 5.05, 4.26], "Ta87": [9.15, 4.9, 10.83], "Ta88": [5.32, 2.56, 7.62], "Ta89": [5.12, -0.74, 9.55], "Ta90": [1.64, 8.18, 2.1], "Ta91": [2.95, 3.08, 10.59], "Ta92": [7.98, 7.63, 9.27], "Ta93": [6.03, 9.7, 3.36], "Ta94": [8.53, -0.27, 9.2], "Ta95": [7.65, 3.27, 2.39], "Ta96": [1.54, -0.26, 9.19], "Ta97": [6.67, 9.5, 6.53], "Ta98": [4.18, 3.25, 2.73], "Ta99": [2.67, 1.37, 5.02], "Ta100": [3.47, 0.06, 2.2], "Ta101": [11.16, 0.83, 6.7], "Ta102": [8.04, 6.6, 3.88], "Ta103": [8.47, 3.08, 7.84], "Ta104": [3.69, 8.22, 8.07], "Cd105": [4.91, 7.6, 0.51]}}, "gap_in_hse06_ev": 4.79, "gap_in_r2scan_ev": 3.71, "levels": [{"charges": "−1/−2", "above_valence_edge_in_hse06_ev": 2.93, "below_conduction_edge_in_hse06_ev": 1.87, "above_valence_edge_in_r2scan_ev": 1.92, "notes_on_hse06": ["Here the spin changes on the atoms beside the Cd, and hardly on the Cd itself."]}, {"charges": "−2/−3", "above_valence_edge_in_hse06_ev": 1.31, "below_conduction_edge_in_hse06_ev": 3.48, "above_valence_edge_in_r2scan_ev": 0.6, "notes_on_hse06": ["Here the spin changes on the atoms beside the Cd, and hardly on the Cd itself."]}, {"charges": "−1/−3", "above_valence_edge_in_hse06_ev": 2.12, "below_conduction_edge_in_hse06_ev": 2.67, "above_valence_edge_in_r2scan_ev": 1.26}], "vertical_levels": [{"from_charge": "−2", "to_charge": "−3", "above_valence_edge_in_hse06_ev": 2.96, "below_conduction_edge_in_hse06_ev": 1.84}], "states_in_hse06": [{"charge": "−1", "unpaired_electrons": 0, "carriers": "on or beside the defect", "lowest_of_the_charges_tried_at_fermi_levels": "below 2.12 eV", "formation_energy_in_r2scan_ev": 11.31, "correction_included_in_hse06_ev": 0.09, "bonds_of_the_added_Cd": "O at 2.12, O at 2.15, O at 2.20, O at 2.21, O at 2.22 Å", "new_bonds_between_anions": ["O56–O61 at 1.42 Å"], "other_minima": [{"uncorrected_energy_over_this_in_hse06_ev": 0.74, "unpaired_electrons": 0}], "unpaired_electrons_tried_in_either_method": [0, 2], "starts": {"HSE06": 2, "r²SCAN": 36}, "largest_force_ev_per_angstrom": 0.042, "relaxed_positions_of_atoms_that_moved_over_0.15_angstrom": {"O6": [4.9, 4.53, 3.9], "O17": [4.33, 8.93, 9.75], "O20": [5.04, 6.03, 9.83], "O25": [7.79, 8.46, 3.69], "O26": [4.25, 1.44, 3.64], "O29": [1.26, 6.33, 3.05], "O37": [1.66, 13.32, -1.03], "O40": [7.12, 8.21, 10.76], "O41": [7.74, 4.59, 3.69], "O42": [7.18, 4.29, 0.79], "O44": [4.47, 10.52, 2.86], "O52": [4.4, 4.13, 0.93], "O53": [3.97, 2.01, 6.27], "O56": [6.56, 6.64, 13.28], "O58": [3.17, -0.84, 8.81], "O60": [3.03, 7.34, 1.49], "O61": [5.62, 7.9, 2.58], "Ta80": [5.89, 4.54, 10.2]}}, {"charge": "−2", "unpaired_electrons": 1, "carriers": "on or beside the defect", "formation_energy_in_r2scan_ev": 13.23, "correction_included_in_hse06_ev": 0.27, "bonds_of_the_added_Cd": "O at 2.12, O at 2.17, O at 2.17, O at 2.30, O at 2.31 Å", "atoms_with_most_spin": [{"atom": "O61", "spin": 0.86, "from_the_added_atom_angstrom": 2.2, "bonds": "Ta at 2.02, Cd at 2.17 Å"}, {"atom": "O44", "spin": 0.11, "from_the_added_atom_angstrom": 3.9, "bonds": "Ta at 1.90, Ta at 2.00 Å"}], "other_minima": [{"uncorrected_energy_over_this_in_hse06_ev": 0.07, "unpaired_electrons": 1}], "unpaired_electrons_tried_in_either_method": [1], "starts": {"HSE06": 4, "r²SCAN": 19}, "largest_force_ev_per_angstrom": 0.031, "relaxed_positions_of_atoms_that_moved_over_0.15_angstrom": {"O1": [2.84, 5.74, 5.45], "O2": [9.38, 3.82, 9.56], "O3": [9.49, 6.46, 5.19], "O6": [4.55, 5.0, 3.71], "O10": [2.31, 9.79, 1.64], "O15": [3.38, 1.97, 1.45], "O17": [4.34, 8.92, 9.68], "O18": [5.53, 8.78, 5.16], "O20": [5.1, 5.83, 10.0], "O22": [9.59, 9.5, 1.04], "O23": [8.32, 1.62, 2.93], "O25": [7.3, 7.93, 3.31], "O26": [4.15, 1.43, 3.68], "O28": [4.53, 3.24, 9.38], "O29": [1.53, 6.43, 3.12], "O31": [0.0, 6.21, 8.42], "O32": [5.02, 4.24, 6.58], "O34": [5.96, 2.92, 3.15], "O35": [7.32, 10.49, 2.46], "O37": [1.65, 13.36, -0.98], "O38": [2.38, 7.36, 8.9], "O39": [6.81, 8.08, 7.89], "O40": [6.93, 8.07, 10.8], "O41": [7.96, 4.51, 3.51], "O42": [6.64, 2.7, 0.54], "O44": [4.56, 10.62, 2.9], "O45": [11.14, 5.03, 0.47], "O46": [9.2, 6.44, 2.19], "O47": [0.46, 7.9, 11.11], "O48": [9.22, 4.75, 7.14], "O50": [6.89, 10.72, 4.83], "O52": [4.38, 4.14, 1.04], "O56": [7.44, 4.89, 11.84], "O58": [3.13, -0.81, 8.79], "O60": [2.36, 6.97, 0.73], "O61": [4.71, 8.22, 2.52], "O63": [7.71, 5.68, 9.64], "O65": [0.87, 1.89, 5.35], "O66": [4.87, 9.85, 7.5], "O67": [6.6, 6.17, 5.16], "O68": [2.03, 0.31, 3.28], "O70": [2.15, 4.68, 9.76], "O72": [9.63, 0.56, 5.35], "O74": [9.63, 6.92, 10.48], "O75": [2.53, 3.39, 3.99], "Ta76": [10.17, 7.82, 1.33], "Ta78": [1.27, 6.3, 9.93], "Ta80": [6.11, 4.39, 10.33], "Ta83": [10.58, 6.04, 6.96], "Ta87": [9.21, 5.04, 10.9], "Ta92": [7.88, 7.62, 9.38], "Ta93": [6.07, 9.42, 3.42], "Ta95": [7.52, 3.17, 2.11], "Ta96": [1.48, -0.1, 9.14], "Ta101": [11.07, 0.77, 6.59], "Ta102": [8.14, 6.29, 3.98], "Ta104": [3.71, 8.31, 7.89], "Cd105": [4.57, 7.57, 0.45]}}, {"charge": "−3", "unpaired_electrons": 0, "lowest_of_the_charges_tried_at_fermi_levels": "above 2.12 eV", "formation_energy_in_r2scan_ev": 13.83, "correction_included_in_hse06_ev": 0.57, "bonds_of_the_added_Cd": "O at 2.09, O at 2.13, O at 2.21, O at 2.31, O at 2.34 Å", "unpaired_electrons_tried_in_either_method": [0], "starts": {"HSE06": 2, "r²SCAN": 13}, "largest_force_ev_per_angstrom": 0.016, "relaxed_positions_of_atoms_that_moved_over_0.15_angstrom": {"O1": [2.88, 5.83, 5.41], "O2": [9.39, 3.81, 9.56], "O3": [9.57, 6.43, 5.2], "O6": [4.57, 5.01, 3.73], "O9": [0.26, 5.46, 5.75], "O10": [2.33, 9.81, 1.65], "O13": [-0.12, 4.29, 3.35], "O15": [3.39, 1.98, 1.46], "O16": [4.58, 6.9, 7.08], "O17": [4.34, 8.92, 9.69], "O18": [5.49, 8.7, 5.16], "O20": [5.12, 5.84, 10.0], "O22": [9.59, 9.49, 0.98], "O23": [8.26, 1.57, 2.91], "O25": [7.5, 8.0, 3.47], "O28": [4.53, 3.24, 9.38], "O29": [1.52, 6.46, 3.12], "O31": [0.02, 6.21, 8.44], "O32": [5.02, 4.24, 6.56], "O33": [-0.28, 8.57, 2.59], "O34": [5.95, 2.93, 3.13], "O35": [7.24, 10.41, 2.43], "O37": [1.65, 13.37, -0.98], "O38": [2.38, 7.36, 8.9], "O40": [6.97, 8.08, 10.78], "O41": [7.97, 4.52, 3.49], "O42": [6.64, 2.73, 0.53], "O44": [4.57, 10.74, 2.98], "O45": [11.16, 5.01, 0.48], "O46": [9.24, 6.42, 2.19], "O47": [0.47, 7.91, 11.11], "O48": [9.24, 4.74, 7.16], "O50": [6.85, 10.71, 4.86], "O52": [4.39, 4.16, 1.05], "O56": [7.46, 4.9, 11.83], "O57": [0.79, 1.05, 7.82], "O58": [3.14, -0.76, 8.8], "O60": [2.36, 6.98, 0.73], "O61": [4.85, 8.12, 2.5], "O63": [7.72, 5.67, 9.63], "O65": [0.84, 1.89, 5.33], "O66": [4.88, 9.84, 7.49], "O67": [6.66, 6.14, 5.18], "O70": [2.17, 4.68, 9.79], "O72": [9.62, 0.51, 5.28], "O74": [9.64, 6.91, 10.48], "O75": [2.51, 3.45, 4.01], "Ta76": [10.18, 7.83, 1.33], "Ta78": [1.29, 6.31, 9.96], "Ta79": [8.56, -0.05, 3.76], "Ta80": [6.12, 4.4, 10.33], "Ta83": [10.6, 6.02, 6.99], "Ta86": [1.5, 5.14, 4.38], "Ta87": [9.22, 5.04, 10.9], "Ta91": [3.06, 3.13, 10.69], "Ta93": [5.96, 9.25, 3.37], "Ta95": [7.52, 3.17, 2.12], "Ta96": [1.47, -0.07, 9.12], "Ta101": [11.02, 0.74, 6.53], "Ta102": [8.2, 6.3, 4.0], "Ta104": [3.75, 8.29, 7.91], "Cd105": [4.61, 7.56, 0.5]}}]}